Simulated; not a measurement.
{"formula": "Ca2ZnO3", "space_group": "Cmc2_1", "property": "point defect", "of": {"defect": "La on Ca's site"}, "method": {"name": "DD-RSH-CAM supercell at one k-point, with the atoms held where r²SCAN left them after a search in PBEsol, and corrected for its size", "program": "VASP 6.6.1, with our DFT code for the band gap and the permittivities, and pydefect 0.10.1 for the correction", "known_error": "Seventeen donors' levels were 0.19 eV from measured ones on average, but the six deeper than 0.1 eV were 0.4 off and the worst 1.7."}, "notes": ["Charges from +1 to −1 were calculated, in a supercell of 72 atoms whose images lie 9.7 Å apart. There, at one mean-value k-point, away from Γ, VASP relaxed eleven defect structures with PBEsol, and then, with r²SCAN, the best at each charge that the defect held. A relaxation stops, often at its first step in the second functional, once it is predicted to gain under 4 meV more in the first or 8 meV in the second, and that gain is counted. One that runs out of steps may have up to 50 meV left. The size correction (after Kumagai and Oba) uses a static permittivity of 7.1 to 13.7 by axis.", "VASP then ran DD-RSH-CAM on three of the defect's structures and on the perfect cell, with the atoms held. Those are the states that were stable in r²SCAN or might become so, with any other spin that lay lowest in PBEsol but that neither of the two could hold, and the hybrid hasn't tested any other charge. The valence-band top is the perfect cell's highest level, moved by r²SCAN's step from its k-point to the true top, and the gap of 5.8 eV is DD-RSH-CAM's by our DFT code. DD-RSH-CAM's share of exact exchange falls from 100% at short range to 29% at long range, which is the inverse of the crystal's electronic permittivity, and is half way between at 0.4 Å.", "Only the nearest neighbours are listed, so longer bonds may be left out.", "The remaining notes are on the crystal's structure and ground state.", "The gap in r²SCAN is typically 20 to 30% too narrow, by our tests."], "caution": "Some of these results are doubtful; see the notes after them.", "structure": {"cell": {"a": 11.246, "b": 6.483, "c": 4.83}, "sites": [["Ca", "8b", 0.1601, 0.1772, 0], ["Zn", "4a", 0, 0.3382, 0.4701], ["O", "4a", 0, 0.3683, 0.051], ["O", "8b", 0.1536, 0.1766, 0.5095]], "relaxed_in": "r²SCAN", "starting_structure": "a calculated one from the Alexandria database"}, "values": {"host_band_gap_eV": 5.8, "stable_charges": [1, 0], "transition_levels": [{"charges": "+1/0", "above_valence_band_eV": 5.73, "below_conduction_band_eV": 0.07, "kind": "shallow donor"}]}, "ground_state": {"method": "r²SCAN", "program": "our DFT code", "energy_above_hull_meV_per_atom": 100, "magnetic_order": "none"}, "notes_on_the_results": {"notes": ["As the Fermi level rises through the gap, the defect's charge goes from +1 to 0. (+1/0) is shallow: no deeper state of its electron was found, and a hydrogen-like model with a calculated band mass of 0.42 free-electron masses binds it by roughly 0.069 eV. No negative state was found to be stable in the gap (though the crossing (+1/−1) lies only 0.02 eV inside the conduction band).", "Counting from the valence-band top, the study from r²SCAN's energies, in HSE06's gap of 4.1 eV, has (+1/0) shallow, about 0.069 eV from the conduction-band bottom by a hydrogen-like model.", "At a charge of +1, it has 5 O at 2.23 to 2.47 Å, where Ca had 5 O at 2.20 to 2.46 Å.", "In DD-RSH-CAM some of the charge is in a band at a charge of 0, so that state is left out.", "Where La has a partly filled d or f shell, its levels are less sure, since its structures and spins come from semilocal functionals, and a hybrid too can misplace such a shell. At a charge of −1 the extra electrons spread widely from each of the search's usual starting structures that settled in PBEsol, whose conduction band lies too low. So four distorted starting structures were relaxed again at a k-point where that band lies 0.98 eV higher. The lowest structure that kept those electrons localised was relaxed in r²SCAN at the usual k-point, but gave no such state there. A DX centre isn't ruled out.", "These further numbers aren't settled. A state at a charge of 0 isn't counted, since some of the charge is in a band. If it is counted, then by DD-RSH-CAM's own states, at +1, 0 and −1, (+1/0) lies 0.25 eV below the conduction-band bottom. The energy of so spread an electron depends on the cell. At its one k-point, the perfect crystal's lowest empty level lies 0.54 eV above the conduction-band bottom, and the electron gains up to 0.51 eV by exchange with itself.", "A shallow level's depth isn't the hybrid's own, since the model takes its mass and permittivity from the study in r²SCAN. In our tests on nine oxides of Zn, Cd or main-group metals, DD-RSH-CAM's gap was always wider than the measured one, by 0.7 eV on average. So this gap may be too wide, and levels may lie nearer one edge or both than is given.", "Another form of this crystal is 2 meV per atom lower, so this one may be unstable to a distortion that this supercell can't hold."]}, "run_times": {"this_property": ["Our DFT code, r²SCAN DFPT permittivity and Born charges with their ground state (12 atoms, 48 k-points, further k-points of its own for the field's response): 13 s on 16 vCPUs (AMD EPYC).", "Our DFT code, RPA@r²SCAN dielectric matrix at one q-point with its ground state (12 atoms, 4 k-points, 735 empty bands, 150 eV screening cutoff): 11 s on 16 vCPUs (AMD EPYC).", "Our DFT code, DD-RSH-CAM single point (12 atoms, 48 k-points): 52 s on 16 vCPUs (AMD EPYC).", "Our DFT code, DD-RSH-CAM's screened stand-in single point with band energies (12 atoms, 48 k-points, bands at 1 k-point): 60 s on 16 vCPUs (AMD EPYC).", "Our DFT code, r²SCAN single point (12 atoms, 48 k-points): 9 s on 4 vCPUs (AMD EPYC).", "Our DFT code, HSE06 single point with band energies (12 atoms, 48 k-points, bands at 1 k-point): 50 s on 16 vCPUs (AMD EPYC).", "Our DFT code, r²SCAN single point with band energies (12 atoms, 150 k-points, bands at 4 k-points): 14 s on 4 vCPUs (AMD EPYC).", "Our DFT code, r²SCAN DFPT Γ-point phonons, permittivity and Born charges with their ground state (12 atoms, 48 k-points, further k-points of its own for the field's response): 32 s on 16 vCPUs (AMD EPYC).", "pydefect, finite-size charge corrections, 13 runs: 2 to 3 s each on 4 vCPUs (AMD EPYC), summing to 32 s.", "Its runs, timed or not, include those on the perfect crystal, and the semilocal search for the defect's structures."]}}